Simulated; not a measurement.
{"formula": "Cu2Cd0.917Mg0.083SiSe4", "space_group": "Pmn2_1", "property": "random alloy", "of": {"alloy": "Cu2Cd1-xMgxSiSe4", "x": 0.083}, "method": {"name": "r²SCAN on a special quasirandom cell of 96 atoms, at 0 K and without the entropy of mixing; the gap is HSE06's without spin–orbit coupling, self-consistent on one k-point, plus what a dense mesh adds in the end members, and with degenerate band edges averaged", "program": "The DFT code, and icet 4.0 for the arrangement", "known_error": "In our tests on 80 compounds of Cu or Ag, HSE06 missed the measured gap by 0.35 eV on average, and was usually too narrow."}, "notes": ["The gap with spin–orbit coupling is HSE06's, less the 0.02 eV that the coupling takes from the end members' gaps in r²SCAN, in proportion.", "In our tests two codes' mixing energies differed by up to 1.3 meV per atom, which here would be 0.14 eV in the interaction parameter.", "The cell holds a single Mg atom, so it shows an isolated impurity and no clusters.", "The distances are means over each shared site's 4 nearest atoms.", "The formation energy is relative to fcc Cu, hcp Cd, hcp Mg, diamond Si and trigonal Se."], "values": {"band_gap_eV": 1.61, "band_gap_with_spin_orbit_eV": 1.59, "gap_type": "direct", "valence_top_at": "Γ", "conduction_bottom_at": "Γ", "bowing_at_this_x_eV": 0.09, "end_members_gaps_in_this_structure_eV": {"Cu2CdSiSe4": 1.57, "Cu2MgSiSe4": 2.1}, "mixing_energy_meV_per_atom": 0.1, "interaction_parameter_eV_per_shared_site": 0.012, "formation_energy_eV_per_atom": -0.488, "density_g_per_cm3": 5.35, "volume_Å3_per_atom": 22.37, "volume_above_vegards_law_percent": 0.0, "mean_nearest_neighbour_distances_Å": {"Cd–Se": 2.67, "Mg–Se": 2.6}}, "structure": {"cell": {"a": 8.013, "b": 6.804, "c": 6.566}, "sites": [["Cu", "4b", 0.2517, 0.1754, 0], [{"Cd": 0.917, "Mg": 0.083}, "2a", 0, 0.6517, 0.0054], ["Si", "2a", 0, 0.3223, 0.5074], ["Se", "2a", 0, 0.2933, 0.1575], ["Se", "2a", 0, 0.6479, 0.6012], ["Se", "4b", 0.2279, 0.1575, 0.6347]], "relaxed_in": "r²SCAN", "starting_structure": "one between the relaxed Cu2CdSiSe4 and Cu2MgSiSe4, both begun in the structure of Cu2CdSiSe4, which is a calculated one from the Materials Project"}, "ground_state": {"method": "r²SCAN", "program": "dft", "energy_above_hull_meV_per_atom": 0}, "notes_on_the_results": {"notes": ["The structure is the supercell's average, in Cu2CdSiSe4's symmetry, and the atoms lie up to 0.07 Å from its sites. A learned potential took the relaxation's first steps, and DFT finished it."]}, "run_times": {"this_property": ["r²SCAN single point, 3 runs (16 atoms): from 34 s (120 k-points) to 53 s (128 k-points) on 4 vCPUs (AMD EPYC), summing to 2.1 min.", "r²SCAN relaxation (16 atoms, 54 k-points, 5 steps): 16 s on 16 vCPUs (AMD EPYC).", "r²SCAN single point with band energies (16 atoms, 72 k-points, bands at 93 k-points): 30 s on 16 vCPUs (AMD EPYC).", "r²SCAN single point with band energies (16 atoms, 72 k-points, bands at 4 k-points): 37 s on 4 vCPUs (AMD EPYC).", "The learned potential PET-MAD, first guess at the structure, which DFT may not use (16 atoms): 10 s on 4 vCPUs (AMD EPYC).", "r²SCAN single point, 4 runs (16 atoms): from 29 s (48 k-points) to 40 s (120 k-points) on 4 vCPUs (AMD EPYC), summing to 2.3 min.", "r²SCAN relaxation (16 atoms, 36 k-points, 4 steps): 24 s on 4 vCPUs (AMD EPYC).", "r²SCAN relaxation (96 atoms, 2×2×2 k-mesh, 4 steps): 2.6 min on 16 vCPUs (AMD EPYC).", "r²SCAN single point with band energies, 2 runs: 15 s (16 atoms, 36 k-points, bands at 66 k-points) and 31 s (96 atoms, 1 k-point, bands at 2 k-points) on 16 vCPUs (AMD EPYC).", "r²SCAN single point with band energies, 3 runs (16 atoms): from 13 s (6 k-points, bands at 3 k-points) to 17 s (36 k-points, bands at 4 k-points) on 4 vCPUs (AMD EPYC), summing to 43 s.", "The learned potential PET-MAD, relaxations of the shaken end members, with the choice of their supercell (96 atoms): 62 s on 4 vCPUs (AMD EPYC).", "HSE06 single point with band energies, 4 runs (16 atoms, bands at 3 k-points): from 34 s (6 k-points) to 70 s (54 k-points) on 16 vCPUs (AMD EPYC), summing to 3.2 min.", "icet and the learned potential PET-MAD, search for a special quasirandom structure, and its relaxation to start DFT from (96 atoms): 40 s on 4 vCPUs (AMD EPYC).", "r²SCAN+SOC single point with band energies, 2 runs (16 atoms, 6 k-points, bands at 3 k-points): 38 to 39 s each on 4 vCPUs (AMD EPYC).", "HSE06 single point with unfolded bands (96 atoms, 1 k-point, bands at 2 k-points): 27 min on 32 vCPUs (AMD EPYC).", "Together these used 17 vCPU-hours.", "Its runs, timed or not, include those on its pure end members."]}}